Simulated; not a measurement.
{"formula": "Mo3Ru2N", "space_group": "P4_132", "property": "electric field gradients and quadrupole couplings", "method": {"name": "r²SCAN", "program": "dft", "known_error": "In our tests on 74 crystals, 83 quadrupole couplings of various elements lay typically 10% from the measured ones, and within 25% four times in five, though small ones can be far off."}, "notes": ["The gradients are for atoms at rest. Vzz is the tensor's principal value of largest size. A coupling is the size of eQVzz/h, for the isotope's tabulated quadrupole moment Q (Stone, IAEA, INDC(NDS)-0833, 2021)."], "caution": "Some of these results are doubtful; see the notes after them.", "structure": {"cell": {"a": 6.794}, "sites": [["Mo", "12d", 0.125, 0.2061, 0.4561], ["Ru", "8c", 0.0667, 0.0667, 0.0667], ["N", "4a", 0.375, 0.375, 0.375]], "relaxed_in": "r²SCAN", "starting_structure": "a calculated one from the Alexandria database"}, "values": {"sites": {"Mo": {"Vzz_1e21_V_per_m2": 4.92, "asymmetry": 0.44, "isotope": "95Mo", "quadrupole_coupling_size_MHz": 2.61, "highest_NQR_line_MHz": 0.757}, "Ru": {"Vzz_1e21_V_per_m2": -0.92, "asymmetry": 0.0, "isotope": "101Ru", "quadrupole_coupling_size_MHz": 10.2, "highest_NQR_line_MHz": 3.06}, "N": {"Vzz_1e21_V_per_m2": 0.17, "asymmetry": 0.0, "Vzz_axis": "along ⟨111⟩", "isotope": "14N", "quadrupole_coupling_size_MHz": 0.083, "highest_NQR_line_MHz": 0.062}}}, "ground_state": {"method": "r²SCAN", "program": "dft", "energy_above_hull_meV_per_atom": 31, "magnetic_order": "none"}, "notes_on_the_results": {"notes": ["At N, a coarser mesh of k-points changes the gradient by 11%.", "Among the atoms of N, Vzz lies along 4 different directions.", "By Löwdin's projections, N's p orbital along the axis of Vzz holds 1.38 electrons, and the two across it 1.37 each on average. These counts move charge from anions to cations, so they compare only between sites with like neighbours, and to about 0.03 electron. In our tests an imbalance of under 0.2 electron followed the gradient poorly.", "At Mo and Ru, a coarser mesh of k-points may change the gradient by up to a quarter, or by 0.04 × 10²¹ V/m² where it is small."]}, "run_times": {"this_property": ["r²SCAN single point with electric field gradients (24 atoms, 686 k-points): 33 s on 16 vCPUs (Intel Xeon).", "r²SCAN single point with electric field gradients (24 atoms, 250 k-points): 64 s on 4 vCPUs (Intel Xeon).", "r²SCAN single point (24 atoms, 250 k-points): 55 s on 4 vCPUs (Intel Xeon).", "Together these used 17 vCPU-minutes."]}}